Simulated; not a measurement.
{"film": "amorphous InGaZnO₄ (cooled at 270 K/ps)", "defect": "an oxygen vacancy", "method": "Plane-wave PAW DFT in VASP 6.6.1, with the potentials In_d, Ga_d_GW, Zn, O and H, at 450 eV, in a periodic amorphous cell of about 72 metal atoms, made self-consistent at the one k-point (¼, ¼, ¼). Each run begins with a rough one in PBEsol, which in a charged cell gives a BRMIX warning, as it starts from neutral atoms. Every run is a single point at a structure that r²SCAN relaxed in our DFT code, in a cell that a learned potential had quenched. A defect's structure is a minimum from a search about one site. It needn't be the lowest there, nor its charge the stable one. The cell has one defect for about 100 O, and a uniform background cancels any charge. Its O are matched to the perfect film's by the least movement, which also names any vacant site, and a distance from the defect is from the nearest of that site and its H. r²SCAN and LAK are meta-GGAs, and HSE06 is a screened hybrid. A quadrupole coupling, as NMR sees it, is C_Q = eQV_zz/h, where V_zz is the largest principal value in size of the electric field gradient at the nucleus, with the atoms at rest and no spin. η is that tensor's asymmetry, from 0 to 1, and near 1 the sign of C_Q means little. Q is 2.85783 for ²H, −25.58 for ¹⁷O, 772 for ¹¹⁵In, 107 for ⁷¹Ga and 122 for ⁶⁷Zn, in mb (Pyykkö, Mol. Phys. 116, 1328, 2018), the last good to 8%. The cores are frozen, so their polarisation is left out. The atoms described are any H, any hydroxyl's O, the nearest metal to any H on metal and, where electrons are trapped, the nearby metal or pair of metals whose spheres gain most s electrons in r²SCAN. Beside an H, those must also match the metals that hold the electrons in our DFT code. If that leaves no O or no metal, the most changed one is added, which is that within 4 Å whose 1s level the defect moves most, up or down. In, Ga and Zn count as bonded to O within 2.65, 2.35 and 2.5 Å, and to H within 2.45, 2.2 and 2.25, and H to O within 1.3.", "film's_making": "The film is modelled by 8 cubic, periodic and stoichiometric cells of 168 atoms, with no surface and no hydrogen of their own. A learned potential cooled each from a melt, at 270 K/ps from 1,900 to 700 K, at no pressure. r²SCAN relaxed the cells to zero pressure, though a cube keeps a shear stress of about 1 GPa, and aged them: it put a vacancy (neutral, and +2) or a proton at each O, or a hydride beside each metal atom, relaxed, undid that and relaxed again, and kept any form that was over 0.04 eV lower with no O–O or metal–metal bond. A wider search can still find lower ones. A sputtered or ALD film isn't made so, and its structure may differ.", "known_errors": "Against PySCF's r²SCAN with all electrons in 11 small molecules, the gradients at In, Ga and Zn were on average 10 to 12% too small with the usual potentials, and 2 to 4% with semicore ones, which free the next s and p shells. With either they were about 4% too small at O, and 3% too large at H. In four cells of amorphous InGaZnO₄, semicore potentials raised In's by 10%, Ga's by 9% and Zn's by 4%. No value here is corrected for that. In five defects' cells with the usual potentials, a cutoff of 600 eV or four k-points moved an element's in r²SCAN by under 1% on average. No larger cell was tried, and no second code has repeated a film.", "lab_check": "Against seven measured couplings of Zn, Ga and O in crystalline oxides and hydroxides, r²SCAN's median miss was 20%, which misses our bar of 15%, LAK's 20% and HSE06's 18%. r²SCAN's were 20 to 26% too small at three Ga, 43% at the one Zn, and up to 17% too large at three O. With semicore potentials, which we tried afterwards, its median miss was 18%. We found none at In or H, or in a film.", "series": "Quadrupole couplings: oxygen vacancies in amorphous InGaZnO₄ (cooled at 270 K/ps)", "cell": {"name": "cell 8, site 81", "atoms_with_no_defect": "In24 Ga24 Zn24 O96", "side_Å": 12.96, "film's_density_g/cm³": 5.75}, "charge": "+2", "metals_about_the_vacant_site_in_the_perfect_film": "In3Ga", "atoms_within_4_Å_of_the_defect_or_described_below,_by_their_numbers_in_this_cell,_xyz_in_Å": "the vacant site: 0.00 0.00 0.00; In 1: -1.02 1.27 1.21; O 127: -1.82 0.65 -0.71; In 11: -1.33 -1.34 -1.20; O 81: -0.23 -0.53 2.18; O 117: 0.24 -2.44 -0.35; O 93: 0.29 -0.57 -2.62; O 132: 2.28 1.35 -0.58; Ga 33: 1.56 0.73 -2.18; In 13: 0.78 -2.16 1.59; O 103: 0.34 2.94 1.16; O 105: 0.45 2.23 -2.33; O 112: 2.91 -1.05 1.48; O 91: -2.77 -2.09 0.16; In 5: 1.20 3.26 -0.69; O 158: 2.76 -1.74 -1.47; O 148: -2.74 0.70 2.38; Ga 27: 1.48 -3.08 -1.55", "about_this_form": ["This form is a minimum in r²SCAN, but not in HSE06. Relaxing it in HSE06 in our DFT code led to another structure, with a move of 0.5 Å. All values here, HSE06's included, are at r²SCAN's structure.", "The film doesn't go back once this defect is undone, so its changes include a lasting rearrangement."], "nuclei": [{"nucleus": "¹⁷O of atom 127", "is": "the most changed O within 4 Å", "neighbours_(and_how_many_O_each_metal_has)": "Ga at 2.01 Å (5 O), In at 2.11 Å (5 O), In at 2.17 Å (6 O)", "from_the_defect_Å": 2.05, "in_the_perfect_film": "Ga at 1.92 Å (5 O), Zn at 1.98 Å (5 O), In at 2.08 Å (6 O)", "moved_from_there_Å": 1.63, "in_the_perfect_film_in_r²SCAN": {"C_Q_MHz": 3.94, "η": 0.6}, "C_Q_MHz": {"r²SCAN": 7.14, "LAK": 6.8, "HSE06": 7.35}, "η": {"r²SCAN": 0.09, "LAK": 0.11, "HSE06": 0.08}}, {"nucleus": "¹¹⁵In of atom 11", "is": "the most changed metal within 4 Å", "neighbours": "O at 2.10, 2.11, 2.12, 2.12 and 2.29 Å; nearest metal Ga at 3.33 Å", "from_the_defect_Å": 2.24, "in_the_perfect_film": "O at 2.08, 2.10, 2.15, 2.26, 2.30 and 2.31 Å; nearest metal Ga at 3.17 Å", "moved_from_there_Å": 0.09, "in_the_perfect_film_in_r²SCAN": {"C_Q_MHz": -135, "η": 0.54}, "C_Q_MHz": {"r²SCAN": 173, "LAK": 171, "HSE06": 183}, "η": {"r²SCAN": 0.86, "LAK": 0.87, "HSE06": 0.86}}], "other_atoms_within_4_Å": {"columns": "the atom (and its neighbours), its distance from the defect in Å, C_Q in MHz in the perfect film in r²SCAN, the same here in r²SCAN, LAK and HSE06, and η here in r²SCAN", "rows": ["In 1 (6 O) 2.03 -180 -138 -136 -143 0.63", "O 81 (In3) 2.25 -3.44 5.63 5.21 5.97 0.65", "O 117 (In2Ga) 2.47 4.12 5.52 5.09 5.79 0.16", "O 93 (InGa2) 2.70 5.50 6.35 6.07 6.51 0.42", "O 132 (InGaZn, was InGaZn2) 2.71 -4.34 3.37 3.12 3.49 0.78", "Ga 33 (4 O) 2.78 -23.8 21.3 21.2 22.0 0.81", "In 13 (5 O) 2.80 -305 322 320 340 0.40", "O 103 (In2Ga, was In2GaZn) 3.18 5.10 5.51 5.17 5.74 0.23", "O 105 (InGa2) 3.26 5.62 5.68 5.22 5.90 0.41", "O 112 (In2GaZn) 3.43 -3.17 4.01 3.79 4.09 0.80", "O 91 (In3) 3.48 4.27 3.91 3.53 4.20 0.52", "In 5 (5 O) 3.54 194 147 144 157 0.86", "O 158 (Ga2Zn) 3.58 2.62 4.40 4.07 4.60 0.63", "O 148 (In4) 3.70 -1.67 -2.49 -2.40 -2.57 0.41", "Ga 27 (4 O) 3.75 -12.1 -8.8 -8.8 -9.3 0.68"]}, "run_times": ["r²SCAN ground state, with core levels and field gradients, in VASP, 2 runs (167 to 168 atoms): 419 to 765 s each on 16 vCPUs (AMD EPYC, Intel Xeon).", "LAK ground state, with core levels and field gradients, in VASP (167 atoms): 710 s on 16 vCPUs (Intel Xeon).", "HSE06 ground state, with core levels and field gradients, in VASP (167 atoms): 2,539 s on 16 vCPUs (AMD EPYC)."]}